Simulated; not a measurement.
{"formula": "Ga7AlAs8", "space_group": "F-43m", "property": "a dopant's or impurity's charge states, levels and formation energy", "of": {"defect": "interstitial H"}, "series": ["Guests between the atoms in Ga7AlAs8 (F-43m)", "H between the atoms in different crystals"], "results": {"r²SCAN": {"method": {"name": "r²SCAN supercell at one k-point, searched from several starting structures in PBEsol, corrected for its size, and set against HSE06's band edges, with the energies of the states that are stable or nearly so from a larger supercell of 128 atoms at four k-points", "program": "VASP 6.6.1 for the supercells and the alignment of the band edges, and our DFT code for the host's permittivities, gap in HSE06 and competing phases, with our own scripts for the search, the relaxations and the size correction", "known_error": "As it's run here, 10 levels of interstitial hydrogen were 0.07 eV from measured ones on average, or 25% of their mean depth, and mostly too deep. The tests of the method as it's run here weren't blind: the calculation, and our rules for which values count, were refined after results on those cases had been seen, though nothing was fitted to them. With earlier builds and no larger supercell, a blind test passed our mark on hydrogen in eight semiconductors, whose depths were 0.07 eV from measured ones on average (17% of the mean depth). Formation energies were checked only for 8 interstitial 3d metals in Si, and were 0.43 eV (16%) from measured ones on average, and mostly too low.", "formation_energies": "They are VASP's, all lowered by 0.01 eV, which is our DFT code's difference from it on single points at a charge of +1, each with its own elements. That is because VASP's PAW files here are lighter."}, "values": {"host_band_gap_in_HSE06_eV": 1.48, "stable_charges": [1, -1], "transition_levels": [{"charges": "+1/-1", "above_valence_band_eV": 0.8, "below_conduction_band_eV": 0.68}], "formation_energy_with_fermi_level_at_valence_band_top_eV": {"+1": 1.38, "0": 2.73, "-1": 2.98}, "formation_energy_with_fermi_level_in_mid_gap_eV": 2.12, "growth_for_these_energies": {"favours_the_defect": "most", "chemical_potentials_from_elements_at_0_K_eV": {"H": -0.71}, "in_equilibrium_with": ["H₂ gas at 1000 K and 1 bar"]}}, "bader_charges": {"method": "Bader's partition of r²SCAN's density in our DFT code, on VASP's structures and spins, in units of e. They are usually much smaller than formal charges.", "by_the_cell's_charge": {"+1": {"guest": -0.32, "nearest_neighbours": [{"element": "As", "count": 1, "mean_charge": -0.27, "in_the_perfect_crystal": -0.77}]}, "−1": {"guest": -0.73, "nearest_neighbours": [{"element": "Al", "count": 1, "mean_charge": 2.18, "in_the_perfect_crystal": 2.1}]}}}, "second_code": {"method": "Our DFT code repeated the stable states in r²SCAN as single points on VASP's structures and spins, with its own PAW files and its own energies of the elements. It then searched each for a lower electronic state, with the spin free and the atoms held. The structures, the band edges, any change in a larger supercell and any hydrogen-like estimate are taken from the first calculation, so those aren't checked.", "levels_above_valence_band": {"(+1/−1)": {"VASP_eV": 0.8, "dft_eV": 0.81, "difference_as_percent_of_the_gap": 0.7}}, "formation_energy_from_the_elements_in_mid_gap": {"VASP_eV": 1.42, "dft_eV": 1.41, "difference_as_percent": -1.0}, "search_by_charge": {"+1": "It found no state more than 0.05 eV lower.", "−1": "It found no state more than 0.05 eV lower."}}}, "HSE06": {"method": {"name": "HSE06 supercell at one k-point, with the atoms relaxed from where r²SCAN left them after a search in PBEsol, and corrected for its size, with r²SCAN's changes of energy in a larger supercell of 128 atoms at four k-points", "program": "Our DFT code, after the semilocal runs in VASP 6.6.1, with our own scripts for the search, the relaxations and the size correction", "known_error": "As it's run here, 10 levels of interstitial hydrogen were 0.06 eV from measured ones on average, or 23% of their mean depth. The tests of the method as it's run here weren't blind: the calculation, and our rules for which values count, were refined after results on those cases had been seen, though nothing was fitted to them. With an earlier build of VASP, no larger supercell and the atoms held, a blind test passed our mark on hydrogen in eight semiconductors, whose depths were 0.09 eV from measured ones on average (20% of the mean depth)."}, "values": {"host_band_gap_eV": 1.48, "stable_charges": [1, -1], "transition_levels": [{"charges": "+1/-1", "above_valence_band_eV": 0.84, "below_conduction_band_eV": 0.64}]}}, "DD-RSH-CAM": {"method": {"name": "DD-RSH-CAM supercell at one k-point, with the atoms relaxed from where r²SCAN left them after a search in PBEsol, and corrected for its size, with r²SCAN's changes of energy in a larger supercell of 128 atoms at four k-points", "program": "Our DFT code, after the semilocal runs in VASP 6.6.1, with our own scripts for the search, the relaxations and the size correction", "known_error": "As it's run here, 10 levels of interstitial hydrogen were 0.18 eV from measured ones on average, or 67% of their mean depth, and mostly too deep. We count that as a miss. The tests of the method as it's run here weren't blind: the calculation, and our rules for which values count, were refined after results on those cases had been seen, though nothing was fitted to them. With an earlier build of VASP, no larger supercell and the atoms held, a blind test passed our mark on hydrogen in eight semiconductors, whose depths were 0.13 eV from measured ones on average (29% of the mean depth)."}, "values": {"host_band_gap_eV": 1.71, "stable_charges": [1, -1], "transition_levels": [{"charges": "+1/-1", "above_valence_band_eV": 0.84, "below_conduction_band_eV": 0.87}]}}}, "agreement": "The functionals r²SCAN, HSE06 and DD-RSH-CAM agree that this defect can turn positive (a donor level) or negative (an acceptor level), and that it is stable at a charge of +1 and −1. A level counts here however deep it is, and needn't dope the crystal. The one level that can be compared is (+1/−1): r²SCAN, HSE06 and DD-RSH-CAM put it 54%, 57% and 49% of the way up their gaps, and differ by 8% of the gap. These results aren't independent: the hybrids start from r²SCAN's structures and spins, or from each other's, and try no other charge, and r²SCAN takes HSE06's band edges.", "formation_energy_from_the_elements_in_mid_gap": {"about": "The guest comes from its element at 0 K, and any atom that it replaces returns to its own, so no compound limits their chemical potentials. The Fermi level is in the middle of HSE06's gap, and each method has its own lowest charge there. The elements have r²SCAN's structures and magnetic orders in each method, but for weak moments and moves worth under 0.05 eV, and any change that r²SCAN found in a larger supercell is added in each. Unless it's noted otherwise, the r²SCAN and rev-vdW-DF2 values are VASP's, shifted by our DFT code's difference from it on single points in r²SCAN. The HSE06 value comes from the same code and supercells as its levels, with no dispersion forces. The rev-vdW-DF2 value comes from single points in VASP on r²SCAN's structures and spins, at each charge within 0.5 eV of the lowest in r²SCAN. HSE06's and rev-vdW-DF2's formation energies haven't been checked against measurements. The charge in mid-gap is +1 in r²SCAN, +1 in HSE06, −1 in rev-vdW-DF2.", "r²SCAN": {"program": "VASP, shifted towards our DFT code", "charge": 1, "energy_eV": 1.41}, "HSE06": {"program": "our DFT code", "charge": 1, "energy_eV": 1.4, "by_charge_with_fermi_level_at_valence_band_top_eV": {"+1": 0.66, "−1": 2.35}}, "rev-vdW-DF2": {"program": "VASP, shifted towards our DFT code", "charge": -1, "energy_eV": 1.35}, "agreement": {"on_the_sign": "they agree", "spread_eV": 0.06, "spread_as_percent_of_the_mean_size": 4}}, "explaining_quantities": {"about": "These are for the first supercell, and the charges that came out stable, except those whose energy is only an estimate. Each functional relaxes from the last one's structure, and stops once it's predicted to gain under 8 meV more (16 in r²SCAN, after its first step), so distances may be a few hundredths of an Å off its own minimum, or still the last one's. One k-point can split bonds that should be equal, by as much as 6% for a soft centre in a narrow gap, and so a splitting of that size doesn't show a real distortion. A guest's move off its site may be false too. Orbitals are Kohn–Sham ones at the supercell's one k-point, which misses the band edges, and count from that functional's own valence-band top with no correction for the cell's charge, so they aren't transition levels. The nearest atoms needn't all be bonded.", "host_band_edges_on_r²SCAN's_structure_with_the_mean_potentials_aligned": {"r²SCAN": {"valence_band_top_eV": 0.0, "conduction_band_bottom_eV": 1.06}, "HSE06": {"valence_band_top_eV": -0.17, "conduction_band_bottom_eV": 1.31}}, "host_static_permittivity_in_r²SCAN_principal_values": [13.1, 13.1, 13.1], "r²SCAN": {"moments_and_shares": "within VASP's atomic spheres", "by_charge": {"+1": {"nearest_atoms_Å": {"As": [1.51, 3.06], "Ga": [1.85, 3.04]}, "largest_move_of_a_host_atom_Å": 0.52, "the_cell's_moment_μB": 0, "highest_filled_orbital": {"eV": -0.27, "percent_on_the_guest": 0}, "lowest_empty_orbital": {"eV": 1.41, "percent_on_the_guest": 2}}, "-1": {"nearest_atoms_Å": {"Al": [1.65], "Ga": [2.5, 2.53, 2.53]}, "largest_move_of_a_host_atom_Å": 0.53, "the_cell's_moment_μB": 0, "highest_filled_orbital": {"eV": -0.17, "percent_on_the_guest": 0}, "lowest_empty_orbital": {"eV": 1.59, "percent_on_the_guest": 0}}}}, "HSE06": {"moments_and_shares": "Hirshfeld's and Voronoi's, in our DFT code", "by_charge": {"+1": {"nearest_atoms_Å": {"As": [1.53, 3.07], "Ga": [1.87, 3.05]}, "largest_move_of_a_host_atom_Å": 0.54, "the_cell's_moment_μB": 0, "highest_filled_orbital": {"eV": -0.3, "percent_on_the_guest": 0}, "lowest_empty_orbital": {"eV": 1.83, "percent_on_the_guest": 9}}, "-1": {"nearest_atoms_Å": {"Al": [1.71], "Ga": [2.49, 2.5, 2.5]}, "largest_move_of_a_host_atom_Å": 0.54, "the_cell's_moment_μB": 0, "highest_filled_orbital": {"eV": -0.2, "percent_on_the_guest": 0}, "lowest_empty_orbital": {"eV": 2.01, "percent_on_the_guest": 0}}}}, "DD-RSH-CAM": {"moments_and_shares": "Hirshfeld's and Voronoi's, in our DFT code", "by_charge": {"+1": {"nearest_atoms_Å": {"As": [1.53, 3.06], "Ga": [1.87, 3.05]}, "largest_move_of_a_host_atom_Å": 0.54, "the_cell's_moment_μB": 0, "highest_filled_orbital": {"eV": -0.29, "percent_on_the_guest": 0}, "lowest_empty_orbital": {"eV": 1.9, "percent_on_the_guest": 10}}, "-1": {"nearest_atoms_Å": {"Al": [1.72], "Ga": [2.48, 2.49, 2.49]}, "largest_move_of_a_host_atom_Å": 0.55, "the_cell's_moment_μB": 0, "highest_filled_orbital": {"eV": -0.19, "percent_on_the_guest": 0}, "lowest_empty_orbital": {"eV": 2.13, "percent_on_the_guest": 0}}}}}, "structure": {"host": {"relaxed_in": "r²SCAN", "relaxed_by": "our DFT code", "cell": {"a": 11.34}, "sites": [["Ga", "4a", 0, 0, 0], ["Ga", "24g", 0.0002, 0.25, 0.25], ["Al", "4b", 0.5, 0.5, 0.5], ["As", "16e", 0.3751, 0.3751, 0.3751], ["As", "16e", 0.875, 0.875, 0.875]], "starting_structure": "an ordered model of a disordered alloy, made by putting other elements into a structure from the Materials Project or the Crystallography Open Database and relaxing it with the learned potential PET-OMat"}, "defect_in_r²SCAN": {"supercell_vectors_Å": [[0.0, 11.34, 0.0], [-11.34, 0.0, 0.0], [0.0, 0.0, 11.34]], "the_16_nearest_atoms_from_the_guest_by_charge_Å": {"+1": [["As", 0.68, -1.0, 0.91], ["Ga", -1.26, 0.91, -1.01], ["Ga", 1.98, 0.64, 2.22], ["As", 0.49, 2.08, -2.19], ["Ga", 1.95, -2.31, -0.75], ["As", -2.43, 2.06, 0.73], ["Ga", -1.02, -2.26, 2.17], ["As", -2.42, -0.85, -2.16], ["As", 3.3, 2.02, 0.7], ["Ga", 1.88, 3.46, -0.7], ["As", 3.3, -0.81, -2.13], ["Ga", 1.88, 0.58, -3.57], ["As", 0.45, 2.01, 3.55], ["Ga", -0.93, 3.45, 2.12], ["As", 0.45, -3.66, -2.13], ["Ga", -0.93, -2.24, -3.56]], "-1": [["Al", 0.96, 0.96, -0.94], ["Ga", -1.53, -1.53, -1.25], ["Ga", 1.28, -1.54, 1.55], ["Ga", -1.54, 1.28, 1.55], ["As", -0.18, -0.18, -2.78], ["As", -0.18, 2.79, 0.2], ["As", 2.79, -0.18, 0.2], ["As", -0.14, -2.99, 0.16], ["As", -2.99, -0.14, 0.16], ["As", -0.14, -0.14, 3.0], ["As", 2.53, 2.53, -2.51], ["Ga", 1.27, -1.58, -4.13], ["Ga", -1.58, 1.27, -4.13], ["Ga", 4.15, -1.58, -1.25], ["Ga", -1.58, 4.15, -1.25], ["Ga", 1.27, 4.15, 1.6]]}}}, "notes": {"on all the methods": ["Charges from +1 to −1 were calculated, in a supercell of 64 atoms whose images lie 11.3 Å apart. There, at one mean-value k-point, away from Γ, VASP relaxed 73 defect structures with PBEsol, and then, with r²SCAN, the best at each charge that the defect held. A relaxation stops, often at its first step in the second functional, once it is predicted to gain under 4 meV more in the first or 8 meV in the second (16 after its first step), and that gain is counted. One that runs out of steps may have up to 50 meV left. The size correction (after Kumagai and Oba) uses a static permittivity of 13.1. Of the structures in PBEsol, 48 began from random places, at charges of +1 and −1, and one of these came to no usable end. An earlier best structure at each such charge was also relaxed further in PBEsol, towards a tolerance of 0.2 meV. Where PBEsol left other forms near the best there, the lowest few were relaxed in r²SCAN too. Last, three in PBEsol began from the best structure of a nearby charge. That stage found no clearly lower state that is counted. Since the first supercell's size can decide between close structures, three more of them, at a charge of +1, were relaxed in r²SCAN in a larger one too. No clearly lower state came of that.", "Only its likeliest places and some random ones were calculated, so a lower one may have been missed.", "Only the nearest neighbours are listed, so longer bonds may be left out.", "Every value leaves out spin–orbit coupling, which in r²SCAN narrows the host's gap by 0.10 eV (10%).", "The host was relaxed with its symmetry kept. On a coarser k-mesh that both codes took, VASP's gap with the supercell's PAW files differs from our DFT code's in HSE06 by −0.015 eV (−1.0%), and in DD-RSH-CAM by −0.066 eV (−3.8%). The conduction-band bottom is set by our DFT code's gap, so depths below it from VASP's cells would change by as much against VASP's own.", "DD-RSH-CAM's share of exact exchange comes from the electronic permittivity in r²SCAN, and wasn't made self-consistent. Fitted to the screening in the random-phase approximation on r²SCAN's bands, its inverse range is 1.20 Å⁻¹.", "The search can still miss a lower structure. In 91 settled defects of a random sample, twelve further random starting structures at each charge that they held lowered the least energy at some Fermi level by over 0.1 eV in 11, in r²SCAN's first supercell. The median of those falls was 0.4 eV (17% of the gap), and the largest 1.9 eV. Counting unstable charges too, 27 of 424 states fell by over 0.1 eV. This record's search had one more round than was tested there, and how often that still misses a structure wasn't measured.", "To scale any error here, 0.1 eV is 6.7% of this crystal's gap in HSE06. The tests and other runs of ours that the methods' notes cite mostly used earlier builds of the programs."], "on r²SCAN": ["Aligned by the mean electrostatic potential, HSE06's valence-band top lies 0.17 eV below r²SCAN's, and its conduction-band bottom 0.25 eV above r²SCAN's, whose gap is 1.06 eV with the supercell's settings. Unless it is said below, a deep level stays put while those edges move, so its depth changes by that edge's shift.", "With r²SCAN, VASP also relaxed the states that are stable or nearly so in a larger supercell, of 128 atoms whose images lie 16.0 Å apart, and corrected them likewise. That changed their energies by +0.01 eV at +1, +0.09 eV at 0 and +0.09 eV at −1. In that cell they and the perfect crystal were last relaxed with four k-points in place of one, which by itself changed their energies by up to 0.05 eV. The results include those changes, while the structures are the first cell's. Any other charge takes the change of the nearest one that was repeated. Counting from the valence-band top, the first cell alone gave (+1/−1) at 0.76 eV.", "The level (+1/−1) takes more than one electron at once (negative U), and there the charge 0 lies 0.56 eV higher.", "At a charge of +1, it has 1 As at 1.51 Å. At a charge of −1, it has 1 Al at 1.65 Å.", "H₂ is taken as no richer than at 1000 K and 1 bar, and all else is at 0 K.", "The chemical potentials rest on energies at 0 K in r²SCAN, by our DFT code, of the elements, the host and any competing phases, each relaxed within its symmetry and searched for lower magnetic states in small cells. Those phases were picked from lists of known and predicted crystals by earlier calculations and learned potentials' estimates, so one may have been missed. Unmeasured cells that seem to be only the host with a little of the guest weren't counted."], "on HSE06": ["Our DFT code then relaxed the perfect cell and three of the defect's structures in HSE06, on the same lattice. The perfect cell's atoms hardly moved. The valence-band top and the gap of 1.48 eV are HSE06's by our DFT code for the crystal's own cell, whose atoms were relaxed likewise, but on a k-mesh and with its symmetry kept. That hardly changed the gap.", "At each structure's end our DFT code searched for a lower electronic state, with the net spin free. The atoms were held in that search, so it can miss a state that is lower only once they have moved. For the states that count it found none more than 0.03 eV lower.", "With r²SCAN, VASP also relaxed the states that are stable or nearly so in a larger supercell, of 128 atoms whose images lie 16.0 Å apart, and corrected them likewise. That changed their energies by +0.01 eV at +1, +0.09 eV at 0 and +0.09 eV at −1. In that cell they and the perfect crystal were last relaxed with four k-points in place of one, which by itself changed their energies by up to 0.05 eV. HSE06 wasn't run in that cell, and its energies at those charges are given the same changes. Any other charge takes the change of the nearest one that was repeated.", "As the Fermi level rises through the gap, the defect's charge goes from +1 to −1. (+1/−1) lies 0.84 eV above the valence-band top and 0.64 eV below the conduction-band bottom. It takes more than one electron at once (negative U), and there the charge 0 lies 0.63 eV higher by a hydrogen-like estimate.", "Counting from the valence-band top, the study from r²SCAN's energies, in the same gap, has (+1/−1) at 0.80 eV.", "At a charge of +1, it has 1 As at 1.53 Å. At a charge of −1, it has 1 Al at 1.71 Å.", "The defect's own relaxation in HSE06 gained 0.01 eV at +1, 0.01 eV at 0 and 0.01 eV at −1.", "From H₂ gas at 1000 K and 1 bar, whatever else that would form, H⁺ costs 1.37 eV with the Fermi level at the valence-band top."], "on DD-RSH-CAM": ["Our DFT code then relaxed the perfect cell and three of the defect's structures in DD-RSH-CAM, on the same lattice. The perfect cell's atoms moved by up to 0.01 Å, which gained 0.00 eV, and the defect's structures were given the same moves beforehand. The valence-band top and the gap of 1.71 eV are DD-RSH-CAM's by our DFT code for the crystal's own cell, whose atoms were relaxed likewise, but on a k-mesh and with its symmetry kept. That hardly changed the gap. DD-RSH-CAM's share of exact exchange falls from 100% at short range to 9% at long range, which is the inverse of the crystal's electronic permittivity, and is half way between at 0.4 Å.", "At each structure's end our DFT code searched for a lower electronic state, with the net spin free. The atoms were held in that search, so it can miss a state that is lower only once they have moved. For the states that count it found none more than 0.03 eV lower.", "With r²SCAN, VASP also relaxed the states that are stable or nearly so in a larger supercell, of 128 atoms whose images lie 16.0 Å apart, and corrected them likewise. That changed their energies by +0.01 eV at +1, +0.09 eV at 0 and +0.09 eV at −1. In that cell they and the perfect crystal were last relaxed with four k-points in place of one, which by itself changed their energies by up to 0.05 eV. DD-RSH-CAM wasn't run in that cell, and its energies at those charges are given the same changes. Any other charge takes the change of the nearest one that was repeated.", "As the Fermi level rises through the gap, the defect's charge goes from +1 to −1. (+1/−1) lies 0.84 eV above the valence-band top and 0.87 eV below the conduction-band bottom. It takes more than one electron at once (negative U), and there the charge 0 lies 0.70 eV higher.", "Counting from the valence-band top, the study from r²SCAN's energies, in HSE06's gap of 1.5 eV, has (+1/−1) at 0.80 eV. That puts (+1/−1) 0.68 eV below HSE06's conduction-band bottom.", "At a charge of +1, it has 1 As at 1.53 Å. At a charge of −1, it has 1 Al at 1.72 Å.", "The defect's own relaxation in DD-RSH-CAM gained 0.01 eV at +1, 0.01 eV at 0 and 0.01 eV at −1.", "From H₂ gas at 1000 K and 1 bar, whatever else that would form, H⁺ costs 1.40 eV with the Fermi level at the valence-band top."]}, "run_times": ["HSE06 single point, with a search for lower states, in our DFT code (64 atoms): 566 s on 8 vCPUs (AMD EPYC).", "HSE06 relaxation, with a search for lower states, in our DFT code, 4 runs (64 to 65 atoms): 282 to 1,679 s each on 8 vCPUs (AMD EPYC).", "HSE06 band edges of the host in our DFT code, 2 runs (16 atoms): 48 to 54 s each on 16 vCPUs (Intel Xeon).", "HSE06 relaxation of the host's own cell in our DFT code (16 atoms): 37 s on 16 vCPUs (Intel Xeon).", "DD-RSH-CAM single point, with a search for lower states, in our DFT code (64 atoms): 654 s on 8 vCPUs (AMD EPYC).", "DD-RSH-CAM relaxation, with a search for lower states, in our DFT code, 4 runs (64 to 65 atoms): 507 to 2,999 s each on 8 vCPUs (AMD EPYC, Intel Xeon).", "DD-RSH-CAM band edges of the host in our DFT code, 2 runs (16 atoms): 48 to 57 s each on 16 vCPUs (AMD EPYC).", "DD-RSH-CAM relaxation of the host's own cell in our DFT code (16 atoms): 61 s on 8 vCPUs (AMD EPYC).", "HSE06 single point of a reference in our DFT code (2 atoms): 5 s on 8 vCPUs (AMD EPYC).", "DD-RSH-CAM single point of a reference in our DFT code (2 atoms): 16 s on 8 vCPUs (Intel Xeon).", "r²SCAN single point, with a search for lower states, in our DFT code, 3 runs (64 to 65 atoms): 137 to 197 s each on 8 vCPUs (Intel Xeon).", "r²SCAN single point of a reference in our DFT code (2 atoms): 4 s on 8 vCPUs (AMD EPYC)."]}